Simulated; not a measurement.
{"formula": "MnAm2O2Se2", "space_group": "P-4m2", "property": "altermagnetism and spin splitting", "method": {"name": "r²SCAN", "program": "dft", "known_error": "Its classing of a given order agreed with a second analysis for all 137 antiferromagnets in our tests, so it is as sure as the calculated order and structure."}, "notes": ["These values belong to the calculated collinear order, which may well not be the real one, and another order would have others.", "The values leave out spin–orbit coupling.", "The remaining notes are on the crystal's structure and ground state.", "Nearly all the compounds of Am from which the hull is built are copies of like elements' compounds, so a missing competing phase is likelier than usual.", "A partly filled 5f shell has several states in r²SCAN, and a calculation can end in one that is up to 0.1 eV per atom above the lowest, with another gap and another ranking of the magnetic orders. In our tests against measurement, r²SCAN bound trivalent americium too weakly, by about 0.8 eV for each Am atom, and tetravalent by 0.4. So it can make americium divalent where it really isn't.", "The moments on americium are the spins alone, without the orbital moment. In trivalent americium, the usual kind, the orbital moment cancels the spin, so americium may really have no moment.", "r²SCAN puts the filled 5f levels of americium too high and the empty ones too low, so the real gap may be much wider than r²SCAN's.", "The ground state's two gaps alone don't show whether spin–orbit coupling has inverted the bands.", "With spin–orbit coupling a gap in r²SCAN is usually too narrow, unless the bands are inverted, so it needn't be nearer the real one than the gap without.", "r²SCAN can choose the wrong magnetic order, or give one to a crystal that really has none."], "caution": "The crystal's structure or ground state is in some doubt; see the notes after the results.", "values": {"is_altermagnet": false, "largest_spin_moment_within_a_sphere_μB": 5.38}, "structure": {"cell": {"a": 3.928, "c": 9.062}, "sites": [["Mn", "1a", 0, 0, 0], ["Am", "2g", 0, 0.5, 0.3646], ["O", "1c", 0.5, 0.5, 0.5], ["O", "1d", 0, 0, 0.5], ["Se", "2g", 0, 0.5, 0.8247]], "relaxed_in": "r²SCAN", "starting_structure": "a guess, made by putting other elements into another crystal's structure, with its cell estimated from like compounds, by learned potentials and a fit to DFT's volumes"}, "ground_state": {"method": "r²SCAN", "program": "dft", "energy_above_hull_meV_per_atom": 18, "magnetic_order": "antiferromagnetic", "kind_of_order_is_decided_in_this_method": false}, "notes_on_the_results": {"notes": ["In the calculated order, spins are opposed in half of the Am–Am pairs at 3.71 Å and in half of the Am–Mn pairs at 3.84 Å. The real crystal's pattern can be another.", "It isn't an altermagnet, since a translation takes one spin's atoms to the other's, which makes the two spins' bands the same at every k-point. None of the orders that were searched is one.", "The remaining notes are on the crystal's structure and ground state.", "The magnetic order is undecided, since the states that were compared may fill their orbitals differently.", "In its magnetic order, a distortion shifts atoms by up to 0.01 Å, which is averaged out in the structure that is given."]}}